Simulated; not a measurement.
{"formula": "UMn2Ge2", "space_group": "I4/mmm", "property": "Bader charges", "method": {"name": "r²SCAN, with Bader's analysis of the density", "program": "our DFT code", "known_error": "In our tests on over 100 crystals, our DFT code's and VASP's mean charges of an element differed by 0.01 e in the median, and by about 0.3 e at most, in perchlorates, where our DFT code's match a calculation with all the electrons."}, "notes": ["A Bader charge is not an oxidation state: in a salt it's usually smaller, and in an alloy it also counts how the atoms share the space.", "Our own script averages the atoms' charges, and gives any maximum of the density on a bond between two like atoms of a non-metal or metalloid to those atoms.", "Electrons between the atoms, as in an electride, count as an atom's unless the density has a maximum there.", "The values leave out spin–orbit coupling.", "The remaining notes are on the crystal's structure and ground state.", "A partly filled 5f shell has several states in r²SCAN, and a calculation can end in one that is up to 0.1 eV per atom above the lowest, with another gap and another ranking of the magnetic orders. In our tests, r²SCAN's volumes for metals with moments on uranium ran from 4% too small to 7% too large.", "DFT can miss strong correlation in the 5f bands of uranium, so the real states at the Fermi level may be quite different.", "r²SCAN can give a metal moments that are too large, or that the real one lacks, and can choose the wrong order.", "r²SCAN's large moments on Mn made several metals' volumes over 5% too large in our tests."], "caution": "The crystal's structure or ground state is in some doubt; see the notes after the results.", "structure": {"cell": {"a": 4.073, "c": 11.005}, "sites": [["U", "2a", 0, 0, 0], ["Mn", "4d", 0, 0.5, 0.25], ["Ge", "4e", 0, 0, 0.3841]], "relaxed_in": "r²SCAN", "starting_structure": "a measured one from the Crystallography Open Database"}, "values": {"mean_charges_e": {"U": 1.46, "Mn": 0.41, "Ge": -1.14}, "mean_basin_volumes_Å3": {"U": 22.2, "Mn": 13.7, "Ge": 20.8}}, "ground_state": {"method": "r²SCAN", "program": "our DFT code", "energy_above_hull_meV_per_atom": 0, "magnetic_order": "antiferromagnetic"}, "notes_on_the_results": {"notes": ["The remaining notes are on the crystal's structure and ground state.", "Its volume ends 7% larger than in the measured structure from which it began, which is beyond the usual error.", "The ground state's moments on uranium are the spins alone, without the orbital moments that spin–orbit coupling brings. The real moments on uranium, and their order, may be quite different, and in many such metals they vanish.", "In its magnetic order, a distortion strains the crystal by up to 2.0% and shifts atoms by up to 0.06 Å, which is averaged out in the structure that is given."]}, "run_times": {"this_property": ["Our DFT code, r²SCAN single point with Bader charges (10 atoms, 576 k-points, spin-polarised): 52 s on 16 vCPUs (AMD EPYC)."]}}